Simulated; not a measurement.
{"formula": "Pt8ZnAl2", "space_group": "C2/m", "property": "relaxed structure and formation energy", "method": {"name": "r²SCAN", "program": "our DFT code", "known_error": "On alloys and other crystals with few anions or none in our tests, it missed measured formation enthalpies by 0.05 eV per atom and volumes by 1.5% on average. Its competing phases and elements may have used any of our builds. Put on one zero, their energies agreed within 0.13 meV per atom in nine of ten, but about one magnetic run in fifty ended in another state."}, "notes": ["A learned potential took the relaxation's first steps, and DFT finished it. No distortion of lower symmetry was looked for, except any that an order of spins or orbitals brings, so the crystal may be unstable against one.", "The values with spin–orbit coupling rest on a further run, with no atom moved. All the others leave it out. In our tests on six compounds, our DFT code and VASP differed by 0.01 eV per atom on average in the coupling's effect on the formation energy.", "The hull is built from a list of measured and predicted phases of these elements, in the same method. Most of those were relaxed by a learned potential and then loosely by DFT, which in a few left the potential's cell as it was.", "In our tests the cohesive energies of 22 transition metals missed by 0.4 eV per atom on average, and a compound carries its elements' errors in proportion.", "The states at the Fermi level are averaged over about 0.1 eV.", "A label such as Pt1 counts that element's sites, in the structure's order.", "The formation energy is relative to fcc Pt, hcp Zn and fcc Al.", "Our list of phases has no other structure of this formula, so none was compared."], "values": {"formation_energy_eV_per_atom": -0.579, "energy_above_hull_meV_per_atom": 80, "cohesive_energy_eV_per_atom": 5.5, "band_gap_eV": 0.0, "states_at_fermi_level_per_eV_per_atom": 0.62, "unenhanced_sommerfeld_coefficient_mJ_per_K2_per_mol_of_atoms": 1.47, "density_g_per_cm3": 17.08, "volume_Å3_per_atom": 14.85, "magnetic_order": "none", "formation_energy_with_spin_orbit_eV_per_atom": -0.551, "band_gap_with_spin_orbit_eV": 0.0, "states_at_fermi_level_with_spin_orbit_per_eV_per_atom": 0.58, "dimensions_of_bonding": 3, "is_polar": false, "nearest_neighbours_Å": {"Pt–Al": 2.53, "Pt–Zn": 2.57}, "neighbours": {"Pt1": "3 Al (2 at 2.64 and 1 at 2.76 Å), 8 Pt at 2.74 to 2.91 Å and 1 Zn at 2.84 Å [cuboctahedron]", "Pt2": "3 Al (1 at 2.53 and 2 at 2.84 Å), 1 Zn at 2.57 Å and 8 Pt at 2.74 to 2.81 Å [cuboctahedron]", "Pt3": "3 Al (1 at 2.59 and 2 at 2.62 Å), 7 Pt at 2.74 to 2.97 Å and 2 Zn at 2.91 Å", "Pt4": "1 Al at 2.61 Å, 9 Pt at 2.74 to 2.97 Å and 2 Zn at 2.80 Å [cuboctahedron]", "Zn": "12 Pt at 2.57 to 2.91 Å [cuboctahedron]", "Al": "10 Pt at 2.53 to 2.84 Å and 2 Al at 3.02 Å [cuboctahedron]"}, "shortest_distances_of_other_pairs_Å": {"Zn–Al": 3.79, "Zn–Zn": 4.0}, "lowest_mixture_of_other_formulas": [{"formula": "Pt3Al", "space_group": "P4/mbm", "share_of_atoms": 0.727, "formation_energy_eV_per_atom": -0.736, "structure_is_from": "the Materials Project"}, {"formula": "Pt3Zn", "space_group": "Pm-3m", "share_of_atoms": 0.182, "formation_energy_eV_per_atom": -0.364, "structure_is_from": "the Materials Project"}, {"formula": "PtZn", "space_group": "P4/mmm", "share_of_atoms": 0.091, "formation_energy_eV_per_atom": -0.632, "structure_is_from": "the Materials Project"}], "energy_above_that_mixture_meV_per_atom": 80}, "structure": {"cell": {"a": 13.734, "b": 3.999, "c": 6.225, "beta": 107.13}, "sites": [["Pt", "4i", 0.1007, 0, 0.4684], ["Pt", "4i", 0.1762, 0, 0.934], ["Pt", "4i", 0.3492, 0, 0.7811], ["Pt", "4i", 0.4551, 0, 0.2719], ["Zn", "2a", 0, 0, 0], ["Al", "4i", 0.2779, 0, 0.3462]], "relaxed_in": "r²SCAN", "before_relaxation": {"source": "a calculated one from the Alexandria database", "space_group": "C2/m", "cell": {"a": 13.87, "b": 4.026, "c": 6.283, "beta": 107.16}, "sites": [["Pt", "4i", 0.1002, 0, 0.4685], ["Pt", "4i", 0.1765, 0, 0.9342], ["Pt", "4i", 0.3483, 0, 0.7791], ["Pt", "4i", 0.4554, 0, 0.2711], ["Zn", "2a", 0, 0, 0], ["Al", "4i", 0.2787, 0, 0.3456]]}}, "notes_on_the_results": {"notes": ["No lower state came from starting with parallel or opposed spins."]}, "run_times": {"relaxation_and_ground_state": ["The learned potential PET-MAD, first guess at the structure, which DFT may not use (11 atoms): 13 s on 4 vCPUs (AMD EPYC).", "Our DFT code, r²SCAN single point, 2 runs (11 atoms): 15 s (72 k-points, spin-polarised) and 15 s (225 k-points, light settings) on 4 vCPUs (Intel Xeon).", "Our DFT code, r²SCAN single point, 11 runs (11 atoms): from 4 s (225 k-points, spin-polarised, light settings) to 32 s (576 k-points) on 16 vCPUs, summing to 2.9 min.", "Our DFT code, r²SCAN relaxation, 2 runs (11 atoms): 12 s (240 k-points, 7 steps) and 31 s (576 k-points, 4 steps) on 16 vCPUs (Intel Xeon).", "Our DFT code, r²SCAN single point with band energies (11 atoms, 315 k-points, bands at 404 k-points): 26 s on 16 vCPUs (Intel Xeon).", "Our DFT code, r²SCAN single point with density of states (11 atoms, 135 k-points, 1,080-point k-mesh for the density of states): 12 s on 16 vCPUs (AMD EPYC).", "Our DFT code, r²SCAN+SOC single point with density of states (11 atoms, 135 k-points, 1,080-point k-mesh for the density of states): 27 s on 16 vCPUs (AMD EPYC).", "Together these used 78 vCPU-minutes."]}}